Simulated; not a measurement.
{"formula": "Y2C3", "space_group": "I-43d", "property": "core-level shift in X-ray photoemission", "of": {"line": "Y 3d", "reference": "yttrium, in space group 194"}, "method": {"name": "r²SCAN without spin–orbit coupling, with a core electron lifted to the Fermi level on one atom in a supercell of 40 atoms, and the valence electrons relaxed (ΔSCF). Our own script subtracts the reference crystal's result", "program": "VASP 6.6.1", "known_error": "In our tests on 43 lines of metals it missed the measured shifts by 0.3 eV on average, and Pd's and Pt's in intermetallics were about 0.6 too high."}, "notes": ["A positive shift is a higher binding energy than the reference's. The initial-state part is from the level's depth in the ground state, and the screening part is positive where the hole is screened less well than in the reference. Satellites, vibrations and surfaces are left out.", "The level's depth is from the crystal's own cell, and the screening part from two runs of the supercell with the same settings, with the hole and without. There the hole's atom is a species of its own, and the others may have softer PAW files.", "The reference was calculated at its measured structure."], "structure": {"cell": {"a": 8.243}, "sites": [["Y", "16c", 0.0501, 0.0501, 0.0501], ["C", "24d", 0.2944, 0, 0.25]], "relaxed_in": "r²SCAN", "starting_structure": "a calculated one from the Materials Project"}, "values": {"binding_energy_from_the_fermi_level_eV": 155.71, "binding_energy_shift_eV": -0.09, "initial_state_part_eV": -0.53, "screening_part_eV": 0.44, "counted_from": "the Fermi level", "reference_counted_from": "the Fermi level"}, "ground_state": {"method": "r²SCAN", "program": "our DFT code", "energy_above_hull_meV_per_atom": 70, "magnetic_order": "none"}, "run_times": {"this_property": ["VASP, r²SCAN ground state with its core levels, 2 runs: 54 s (2 atoms, 3,888 k-points) and 5.9 min (20 atoms, 7×7×7 k-mesh) on 16 vCPUs.", "VASP, r²SCAN ΔSCF core-level binding energy from a ground state and a core-hole run, 2 runs: 9.4 min (36 atoms, 3×3×3 k-mesh) and 22 min (40 atoms, 54 k-points) on 16 vCPUs (AMD EPYC).", "Together these used 10 vCPU-hours.", "Its runs, timed or not, include those on its reference."]}}